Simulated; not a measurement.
{"formula": "C10H8CoN2S2", "space_group": "C2/c", "property": "surface energy and band edges", "of": {"face": "(1 1 0)", "termination": "H, with H at 0.17 Å, C at 0.68 Å, C at 0.79 Å, H at 1.09 Å, CoN at 1.23 Å, N at 1.41 Å, CH at 1.66 Å, C at 1.79 Å, S at 1.90 Å and C2S at 2.17 Å beneath it as cut"}, "method": {"name": "r²SCAN+rVV10 on a slab, with HSE06 for the band edges that are marked so", "program": "dft", "known_error": "Magnets with a gap are untested, and on ten faces of other crystals ionisation energies were on average 0.8 eV too low in r²SCAN and 0.4 eV off in HSE06, and up to 1.7 and 1.1 too low."}, "notes": ["The slab was started in the crystal's magnetic order, and no other was tried at the face.", "The band edges are the crystal's own, and leave out the face's states in the gap.", "Layers, chains or molecules can stay where the learned potential left them, with forces under the limit, so the outer atoms' moves are unsure.", "The moments are sizes, for each element's outermost atoms, however deep those lie. Each is within a sphere whose radius is about 0.4 of its atom's shortest bond, so a change in that bond at the face changes the value by that alone.", "The cut isn't flat, but goes round some atoms.", "The cut breaks 2.7 N–Co (2.00 Å) bonds per nm², for the two new faces together.", "The slab's atoms weren't shaken in DFT, so any distortion that orders the orbitals at the face may have been missed. In our tests with a U on six faces whose ions have a choice of orbitals, shaking lowered two surface energies, by 12 and 23%.", "The slab is bare and stoichiometric. A learned potential (PET-OMat) chose its cut and starting positions, from which r²SCAN+rVV10 relaxed it, with its middle held. A reconstruction may have been missed.", "The remaining notes are on the crystal's structure and ground state.", "Without a U, the gap in r²SCAN+rVV10 of a compound with moments on an open d shell can be several times too narrow.", "r²SCAN+rVV10 can choose the wrong magnetic order, or give one to a crystal that really has none."], "caution": "The crystal's structure or ground state is in some doubt; see the notes after the results.", "structure": {"cell": {"a": 10.443, "b": 10.743, "c": 9.808, "beta": 99.33}, "sites": [["N", "8f", 0.1449, -0.0103, 0.3195], ["H", "8f", 0.0927, 0.4703, 0.4362], ["H", "8f", 0.078, 0.1116, 0.1603], ["H", "8f", 0.2472, 0.2365, 0.7812], ["H", "8f", 0.228, 0.1149, 0.9884], ["Co", "4e", 0, 0.872, 0.25], ["C", "8f", 0.1499, 0.3406, 0.6048], ["C", "8f", 0.1629, 0.4484, 0.527], ["C", "8f", 0.1539, 0.0954, 0.2479], ["C", "8f", 0.2476, 0.3196, 0.7188], ["C", "8f", 0.2361, -0.0295, 0.4314], ["S", "8f", -0.0193, 0.2408, 0.9388]], "relaxed_in": "r²SCAN+rVV10", "starting_structure": "a measured one from the Crystallography Open Database", "slab": {"atoms": 276, "thickness_A": 22.3, "surface_cell": {"a": 9.81, "b": 14.98, "gamma": 96.5}}}, "values": {"surface_energy_J_per_m2": 0.45, "ionisation_energy_eV": 4.82, "electron_affinity_eV": 3.22, "ionisation_energy_hse06_eV": 5.51, "electron_affinity_hse06_eV": 2.28, "gap_at_face_eV": 0.79, "empty_surface_states_below_conduction_bottom_eV": 0.81, "tensile_surface_stress_averaged_over_directions_N_per_m": -0.1, "outer_atoms_move_out_from_slab_middle_A": {"H": -0.26}, "moment_within_spheres_of_topmost_atoms_μB": {"Co": 2.2}, "their_moment_within_spheres_in_the_crystal_μB": {"Co": 2.27}}, "ground_state": {"method": "r²SCAN+rVV10", "program": "dft", "energy_above_hull_meV_per_atom": 228, "magnetic_order": "antiferromagnetic"}, "notes_on_the_results": {"notes": ["The remaining notes are on the crystal's structure and ground state.", "The crystal's relaxation moved far from the starting structure.", "Its volume ends 10% smaller and its cell's c ends 15% shorter than in the measured structure from which it began. The calculation leaves out thermal and zero-point expansion."]}, "run_times": {"this_property": ["The learned potential PET-OMat, first guess at the structure, which DFT may not use (92 atoms): 22 s on 4 vCPUs (AMD EPYC).", "The learned potential PET-OMat, screening and relaxations of candidate slabs, 6 runs: from 13 s (at most 96 atoms) to 17 min (at most 200 atoms, 6 faces) on 16 vCPUs, summing to 39 min.", "r²SCAN+rVV10 relaxation in a fixed cell, 8 runs (spin-polarised, cell with vacuum): from 6.2 min (184 atoms, 4 k-points, 11 steps) to 19 min (276 atoms, 4 k-points, 14 steps) on 16 vCPUs (Intel Xeon), summing to 92 min.", "r²SCAN+rVV10 single point, 15 runs (spin-polarised): from 33 s (92 atoms, 12 k-points) to 10 min (276 atoms, 6 k-points, cell with vacuum) on 16 vCPUs (Intel Xeon), summing to 67 min.", "r²SCAN+rVV10 single point with band energies, 5 runs (spin-polarised): from 17 s (92 atoms, 8 k-points, bands at 1 k-point) to 16 min (276 atoms, 6 k-points, bands at 14 k-points, cell with vacuum) on 16 vCPUs (Intel Xeon), summing to 54 min.", "HSE06 single point with band energies (92 atoms, 6 k-points, bands at 2 k-points, spin-polarised): 1.7 min on 32 vCPUs (AMD EPYC).", "HSE06 single point (184 atoms, 4 k-points, spin-polarised, cell with vacuum): 29 min on 16 vCPUs (Intel Xeon).", "HSE06 single point, 3 runs (184 atoms, 4 k-points, spin-polarised, cell with vacuum): 18 to 21 min each on 32 vCPUs (Intel Xeon), summing to 58 min.", "Together these used 107 vCPU-hours.", "These runs were for 4 cuts of its faces together."]}}